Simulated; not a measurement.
{"formula": "Ba2In2O5", "space_group": "C2/m", "property": "elastic stiffness", "method": {"name": "r²SCAN, from the stresses under strains of about 1% with the atoms relaxed, at 0 K", "program": "dft", "known_error": "In our tests of r²SCAN on semiconductors and insulators without moments, the bulk modulus was typically 6% from the measured one (167 crystals), and the shear modulus 4%, mostly too high (57)."}, "notes": ["The constants are the independent ones, in Voigt's notation, with x along a and y in the plane of a and b.", "The first three moduli are a polycrystal's, as Hill's means of Reuss's and Voigt's bounds, and they give the sound speeds and the Debye temperature. The hydrostatic bulk modulus is a single crystal's, in the limit of zero pressure. The minimum conductivity is Cahill's estimate of what vibrations alone would carry in the same solid fully disordered, at high temperature, and isn't the crystal's.", "An elastically stable crystal can still have unstable vibrations.", "The remaining notes are on the crystal's structure and ground state.", "The gap of an oxide of Zn, Cd, In or tetravalent Sn in r²SCAN is often half the real one."], "caution": "The crystal's structure or ground state is in some doubt; see the notes after the results.", "values": {"bulk_modulus_GPa": 80.8, "shear_modulus_GPa": 39.2, "young_modulus_GPa": 101, "poisson_ratio": 0.29, "elastically_stable": true, "elastic_constants_GPa": {"C11": 142, "C12": 73.1, "C13": 36.0, "C22": 185, "C23": 86.0, "C33": 104, "C44": 52.6, "C55": 30.5, "C66": 52.3, "C15": -15.8, "C25": -2.2, "C35": -12.5, "C46": 6.7}, "density_g_per_cm3": 6.28, "hydrostatic_bulk_modulus_GPa": 70.5, "bulk_modulus_bounds_GPa": [70.5, 91.2], "shear_modulus_bounds_GPa": [35.5, 42.8], "universal_anisotropy_index": 1.3, "bulk_over_shear_modulus": 2.06, "young_moduli_along_x_y_z_GPa": [105, 94.3, 60.0], "linear_compressibilities_along_x_y_z_per_TPa": [6.12, -1.27, 9.33], "longitudinal_sound_speed_km_per_s": 4.6, "transverse_sound_speed_km_per_s": 2.5, "mean_sound_speed_km_per_s": 2.79, "debye_temperature_K": 322, "minimum_lattice_thermal_conductivity_W_per_m_K": 0.8}, "structure": {"cell": {"a": 11.829, "b": 4.347, "c": 6.357, "beta": 108.98}, "sites": [["Ba", "4i", 0.3905, 0, 0.6743], ["In", "4i", 0.1463, 0, 0.8779], ["O", "2a", 0, 0, 0], ["O", "4i", 0.1527, 0, 0.561], ["O", "4i", 0.3348, 0, 0.0669]], "relaxed_in": "r²SCAN", "starting_structure": "a calculated one from the Alexandria database"}, "ground_state": {"method": "r²SCAN", "program": "dft", "energy_above_hull_meV_per_atom": 65, "magnetic_order": "none"}, "notes_on_the_results": {"notes": ["The remaining notes are on the crystal's structure and ground state.", "Another structure of this formula, one from the Materials Project in space group Ima2, lies 63 meV per atom below the crystal."]}, "run_times": {"this_property": ["r²SCAN relaxation in a fixed cell for the elastic constants, 8 runs (9 atoms, 135 k-points): from 8 s to 13 s (both of those: 4 steps) on 16 vCPUs (AMD EPYC), summing to 85 s."]}}